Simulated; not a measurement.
{"formula": "MgMoO4", "space_group": "P2/c", "property": "surface energy and band edges", "of": {"face": "(1 1 0)", "termination": "2 O, with MgMo at 0.24 Å beneath it as cut"}, "method": {"name": "r²SCAN on a slab, with HSE06 for the band edges that are marked so", "program": "dft", "known_error": "In our tests on ten faces, ionisation energies were on average 0.4 eV off in HSE06 and 0.8 in r²SCAN, and up to 1.1 and 1.7 too low (MgO), and seven faces' affinities 0.3 and 0.4 eV off on average, and up to 0.9 and 1.2; the surface energy is untested."}, "notes": ["The band edges are the crystal's own, and leave out the face's states in the gap.", "The cut breaks 11.1 Mg–O (2.07 to 2.18 Å) and 11.1 Mo–O (1.88 to 2.18 Å) bonds per nm², for the two new faces together.", "The slab is bare and stoichiometric. A learned potential (PET-OMat) chose its cut and starting positions, from which r²SCAN relaxed it, with its middle held. A reconstruction may have been missed.", "The remaining notes are on the crystal's structure and ground state.", "The gap in r²SCAN is typically 20 to 30% too narrow, by our tests."], "caution": "Some of these results are doubtful; see the notes after them.", "structure": {"cell": {"a": 4.69, "b": 5.701, "c": 4.884, "beta": 89.97}, "sites": [["Mg", "2e", 0, 0.1768, 0.25], ["Mo", "2f", 0.5, 0.6895, 0.25], ["O", "4g", 0.2438, 0.1217, 0.5975], ["O", "4g", 0.2836, 0.3932, 0.0592]], "relaxed_in": "r²SCAN", "starting_structure": "a calculated one from the Materials Cloud three-dimensional crystals database, as copied in the data set Massive Atomic Diversity", "slab": {"atoms": 120, "thickness_A": 18.1, "surface_cell": {"a": 4.88, "b": 14.76, "gamma": 90.0}}}, "values": {"surface_energy_J_per_m2": 0.72, "ionisation_energy_eV": 8.28, "electron_affinity_eV": 5.37, "ionisation_energy_hse06_eV": 9.08, "electron_affinity_hse06_eV": 5.13, "gap_at_face_eV": 2.29, "filled_surface_states_above_valence_top_eV": 0.62, "tensile_surface_stress_averaged_over_directions_N_per_m": -0.6, "outer_atoms_move_out_from_slab_middle_A": {"O": {"least": 0.26, "greatest": 0.92}}}, "ground_state": {"method": "r²SCAN", "program": "dft", "energy_above_hull_meV_per_atom": 6, "magnetic_order": "none"}, "notes_on_the_results": {"notes": ["Relaxing doubles the face's cell.", "It moves O atoms by up to 1.7 Å, so the values are of a face that has rearranged, and may no longer end as it was cut.", "The surface stress isn't converged with thickness: a thinner slab gives -0.8 N/m.", "The remaining notes are on the crystal's structure and ground state.", "The crystal lies 6 meV per atom above another structure of this formula, a measured one (COD 2300504) in space group C2/m."]}, "run_times": {"this_property": ["The learned potential PET-OMat, first guess at the structure, which DFT may not use (12 atoms): 6 s on 4 vCPUs (AMD EPYC).", "The learned potential PET-OMat, screening and relaxations of candidate slabs, 3 runs (at most 128 atoms): from 77 s (1 face) to 6.8 min (14 faces) on 16 vCPUs (AMD EPYC), summing to 9.9 min.", "r²SCAN relaxation in a fixed cell, 8 runs (cell with vacuum): from 22 s (24 atoms, 16 k-points, 4 steps) to 17 min (120 atoms, 8 k-points, 9 steps) on 16 vCPUs (AMD EPYC), summing to 35 min.", "r²SCAN single point, 7 runs: from 4 s (12 atoms, 100 k-points) to 29 s (24 atoms, 25 k-points, cell with vacuum) on 4 vCPUs, summing to 98 s.", "r²SCAN single point, 8 runs (cell with vacuum): from 16 s (36 atoms, 25 k-points) to 2.0 min (120 atoms, 10 k-points) on 16 vCPUs, summing to 5.5 min.", "r²SCAN single point with band energies, 4 runs (cell with vacuum): from 35 s (36 atoms, 25 k-points, bands at 38 k-points) to 7.2 min (120 atoms, 10 k-points, bands at 22 k-points) on 16 vCPUs (AMD EPYC), summing to 11 min.", "r²SCAN single point with band energies, 2 runs (12 atoms, bands at 1 k-point): 6 s (54 k-points) and 7 s (72 k-points) on 4 vCPUs.", "HSE06 single point with band energies (12 atoms, 72 k-points, bands at 5 k-points): 50 s on 16 vCPUs (AMD EPYC).", "HSE06 single point, 4 runs (cell with vacuum): from 53 s (24 atoms, 9 k-points) to 26 min (72 atoms, 3 k-points) on 16 vCPUs (AMD EPYC), summing to 38 min.", "Together these used 27 vCPU-hours.", "These runs were for 4 cuts of its faces together."]}}